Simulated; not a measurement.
{"formula": "Y3Ni2Ru", "space_group": "P4/mmm", "property": "orbital make-up of the electronic states", "method": {"name": "r²SCAN, with Löwdin's projections of the states", "program": "our DFT code", "known_error": "In our tests on 61 crystals, our DFT code and VASP agreed within 0.05 eV on a centre and 1 point on a share nine times in ten, but another choice of orbitals often changes a share by 10 to 60% of itself, and typically moves a centre by 0.1 eV, or by 0.3 for an early metal's d and 0.7 for a metal's p."}, "notes": ["Our DFT code projects the states on free atoms' orbitals, made orthogonal by Löwdin's method, and our own script averages over energy, so counts and shares are approximate.", "A shell's centre is the mean energy of the middle 80% of its filled states, over all its element's atoms, and its marks are the means around their 10% and 90% points. Its count includes its share of the bonds, so a formally empty shell has one too.", "Energies are from the Fermi level, and states are counted down to −12 eV, or −17 for Y 4d. A shell may have gaps between its marks, so its centre is a mean and needn't be a level. Weight in a distant band can pull a mark far out, and the centre too.", "Densities of states are of both spins, and are converged to about 5%, except beside narrow peaks and in dips. Those at the Fermi level are averaged over about 0.1 eV, so beside a steep edge they take in its tail.", "The rest of the states lies in shells that aren't named, such as most elements' outer s, or in no orbital, as between the atoms. Most metals' empty p shells aren't projected on, so their neighbours' counts and shares take in part of that weight.", "The d shell of Y is wide enough to take in part of the neighbours' states, so its weight in the filled states and at the Fermi level can be too high."], "values": {"filled_shells": {"Y 4d": {"electrons_per_atom": 2.2, "centre_eV": -2.12, "lower_mark_eV": -3.5, "upper_mark_eV": -0.6}, "Ni 3d": {"electrons_per_atom": 8.9, "centre_eV": -1.74, "lower_mark_eV": -2.4, "upper_mark_eV": -1.0}, "Ru 4d": {"electrons_per_atom": 7.5, "centre_eV": -1.76, "lower_mark_eV": -2.9, "upper_mark_eV": -0.9}}, "states_at_the_fermi_level_per_eV_per_atom": 0.51, "mean_states_per_eV_per_atom_in_ranges_from_the_fermi_level": {"−1.5 to 0 eV": 1.19, "−0.3 to 0 eV": 0.5, "0 to 0.3 eV": 0.55, "0 to 1.5 eV": 0.7}, "shares_at_the_fermi_level_percent": {"Y 4d": 40, "Ni 3d": 29, "Ru 4d": 12, "the rest": 20}, "states_at_the_fermi_level_per_eV_per_atom_of_its_element": {"Y 4d": 0.41, "Ni 3d": 0.44, "Ru 4d": 0.35}}, "structure": {"cell": {"a": 3.377, "c": 10.133}, "sites": [["Y", "1a", 0, 0, 0], ["Y", "2g", 0, 0, 0.3343], ["Ni", "2h", 0.5, 0.5, 0.1638], ["Ru", "1d", 0.5, 0.5, 0.5]], "relaxed_in": "r²SCAN", "starting_structure": "a calculated one from the Alexandria database"}, "ground_state": {"method": "r²SCAN", "program": "our DFT code", "energy_above_hull_meV_per_atom": 21, "magnetic_order": "none"}, "notes_on_the_results": {"notes": ["Within 1.5 eV of the Fermi level the density of states, per eV and atom and averaged over about 0.1 eV, is highest (3.93) at the lower end of that range. Within 1.5 eV of the Fermi level it is lowest (0.43) at −0.35 eV."]}, "run_times": {"this_property": ["Our DFT code, r²SCAN single point with density of states (6 atoms, 484 k-points, 2,527-point k-mesh for the density of states): 35 s on 4 vCPUs (AMD EPYC)."]}}